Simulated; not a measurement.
{"formula": "TaBe", "space_group": "Cmcm", "property": "electric field gradients and quadrupole couplings", "method": {"name": "r²SCAN", "program": "dft", "known_error": "In our tests on 74 crystals, 83 quadrupole couplings of various elements lay typically 10% from the measured ones, and within 25% four times in five, though small ones can be far off."}, "notes": ["The gradients are for atoms at rest. Vzz is the tensor's principal value of largest size. A coupling is the size of eQVzz/h, for the isotope's tabulated quadrupole moment Q (Stone, IAEA, INDC(NDS)-0833, 2021).", "Spin–orbit coupling is left out, which can move the gradients at and beside Ta. In our tests it moved some heavy elements' by next to nothing, and Bi's in Bi₂Se₃ by over half."], "caution": "Some of these results are doubtful; see the notes after them.", "structure": {"cell": {"a": 3.392, "b": 9.154, "c": 3.36}, "sites": [["Ta", "4c", 0, 0.1492, 0.25], ["Be", "4c", 0, 0.4334, 0.25]], "relaxed_in": "r²SCAN", "starting_structure": "a calculated one, made by putting other elements into a structure from the Materials Project or the Crystallography Open Database and relaxing it with the learned potential PET-OMat"}, "values": {"sites": {"Ta": {"Vzz_1e21_V_per_m2": -4.6, "asymmetry": 0.17, "isotope": "181Ta", "quadrupole_coupling_size_MHz": 352, "highest_NQR_line_MHz": 75.3}, "Be": {"Vzz_1e21_V_per_m2": -0.08, "asymmetry": 0.3, "Vzz_axis": "along b", "isotope": "9Be", "quadrupole_coupling_size_MHz": 0.108, "highest_NQR_line_MHz": 0.055}}}, "ground_state": {"method": "r²SCAN", "program": "dft", "energy_above_hull_meV_per_atom": 13, "magnetic_order": "none"}, "notes_on_the_results": {"notes": ["At Ta, a coarser mesh of k-points may change the gradient by up to a quarter, or by 0.04 × 10²¹ V/m² where it is small."]}, "run_times": {"this_property": ["r²SCAN single point with electric field gradients, 2 runs (4 atoms): 7 s (7,776 k-points) and 15 s (19,992 k-points) on 16 vCPUs (Intel Xeon)."]}}